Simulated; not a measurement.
{"material": "amorphous SiO₂/largely crystalline HfO₂ with an oxide layer of 50% La and 50% Na, at 10.9×10¹⁴ cations/cm²", "family": "thinner and thicker dipole layers between amorphous silica and largely crystalline hafnia", "design": {"dopant": "Na", "codopant": "La", "share": 50, "cations": 12}, "added_cations_1e14_per_cm2": {"La": 5.44, "Na": 5.44}, "method": "Learned potentials made this structure. NEP89 quenched the two films, and PET-MAD relaxed them, and then, with every mass set to 25 u, melted the middle of the stack at 5000 K, held it at 3200 K for 4.5 ps, cooled it to 1400 K in 9 ps and then to 100 K, and relaxed it. r²SCAN at 500 eV (PAW, Γ point, dipole correction) then relaxed it for up to 12 steps, towards 0.12 eV/Å. Atoms tagged 0 stayed where the potentials put them, and those tagged 2 moved as one body. The undoped stacks' and crystalline oxides' values were calculated beforehand in the DFT code, with the same PAW files. A threshold shift is the vacuum step of a blank, which is the same stack with a layer of HfO₂, less this stack's. The blank's layer has as many cations as this one. What HSE06 adds to the blank is taken from a blank with eight. No cell was tested for whether bonds still join the silica to the hafnia.", "check_against_measurements": "At this dose the method failed its check. With La, Al and Y, mean shifts from the blank were 0.37 V off, where predicting no shift gives 0.29, though the three came out in the measured order. From the stack with no layer, which wasn't the check's zero, they were 0.20 V off. The measured values were interpolated or scaled from other doses, and the other elements and quantities are unchecked at this one. Measured with La alone, in other stacks: −55 mV for each 10¹⁴/cm² (Suarez-Segovia et al., IEEE Electron Device Letters), and −0.35 V from a cap of unknown dose (Sato et al., VLSI Symposium 2008). No measured shift was compared for Na.", "limits": "There is no silicon channel, gate metal or fixed charge, and the layer was put at the interface by hand. The potentials have no explicit long-range electrostatics. PET-MAD's energies favour large dipoles more than r²SCAN's do, so it probably exaggerates differences between layers. The slab's free faces can set its gap. The melt's height is fixed by an assumed volume for each oxide, which the added thickness mostly repeats.", "note": "This is one small glass. Its step scatters from glass to glass by 0.6 to 1.2 V, depending on the layer, so only the mean of many is a prediction. A state's shares are as the DFT code divides it among the atoms, and another division would give other shares.", "zero_of_the_shifts": "The blank only adds HfO₂ to HfO₂, which should shift nothing, yet its vacuum step lies 0.41 ± 0.05 V from that of the stack with no layer, for an unknown cause. So the zero of these shifts is unsure by about that much, and those from the blank were mostly more negative than the measured ones.", "threshold_shift_of_all_cells_V": {"mean": -1.613, "standard_error": 0.081, "cells": 126, "mean_from_the_stack_with_no_layer": -1.198}, "r2SCAN": {"vacuum_step_hafnia_less_silica_eV": -0.808, "slab_gap_eV": 3.96, "highest_filled_state_shares": {"O": 0.95, "Si": 0.02, "Hf": 0.0, "La": 0.02, "Na": 0.01}, "lowest_empty_state_shares": {"O": 0.51, "Si": 0.06, "Hf": 0.03, "La": 0.23, "Na": 0.16}, "threshold_shift_V": -0.334, "largest_force_left_eV_per_angstrom": 0.104, "dopants": {"La": {"effective_coordination_number": 5.4, "oxygen_bond_angstrom": 2.417, "share_of_its_oxygens_on_Si": 0.31, "share_of_its_oxygens_on_Hf": 0.62}, "Na": {"effective_coordination_number": 3.98, "oxygen_bond_angstrom": 2.353, "share_of_its_oxygens_on_Si": 0.52, "share_of_its_oxygens_on_Hf": 0.43}}, "Si_O_Si_bridges": 46, "oxygens_on_one_Si": 6, "O_O_bonds": 0}, "structure_from_the_learned_potentials": {"cell_angstrom": [10.5, 10.5, 30.0], "elements": "O O O O O O Si O Si Si Si O O O O O Si Si Si O O O O O O Si Si Si O O O Si O O O O Si O O O O Si O O O O Si Si O O Si Si O O Si O O O O O Si Si Si Si O O O Si O O O Si O O Hf O O Hf O Hf O O O Hf O Hf O O O O Hf O Hf Hf Hf Hf O O O O O O Hf O O O Hf O Hf O O O O Hf O O Hf Hf O O O Hf O O Hf O Hf O O O Hf Hf O O O Hf Hf O O O O Hf O O La Na La O Na Na La La Na La La O O Na O Na O O O O O O O O", "tags": "101110011011010001010010011000100001011110010000100011110011111001010101211122122221221112212111211211222111121122221212211221122111221221112221111111111111111111111111", "positions_angstrom": [[8.124, 2.428, 10.131], [5.072, 6.774, 6.52], [5.215, 6.467, 10.121], [8.429, 4.295, 11.953], [0.9, 8.44, 11.962], [7.881, 7.636, 6.183], [1.552, 8.604, 6.526], [6.59, 8.37, 10.956], [3.868, 5.565, 9.948], [4.148, 9.952, 6.358], [9.604, 1.29, 13.572], [0.765, 6.84, 9.85], [2.979, 3.093, 6.428], [4.217, 1.904, 12.553], [3.766, 5.393, 8.25], [9.77, 1.144, 8.615], [4.413, 2.364, 6.659], [7.354, 9.795, 11.047], [8.202, 1.289, 9.019], [4.114, 4.203, 10.778], [1.189, 4.68, 8.009], [5.832, 3.13, 6.351], [4.108, 9.823, 12.912], [2.469, 7.542, 7.39], [9.342, 5.638, 5.462], [1.186, 6.887, 11.436], [4.602, 0.473, 11.862], [9.357, 4.074, 5.909], [6.7, 7.83, 8.375], [0.802, 9.751, 7.389], [9.108, 0.277, 14.681], [0.252, 5.694, 8.87], [4.373, 0.968, 5.811], [9.897, 6.681, 7.87], [2.63, 5.498, 5.927], [7.8, 6.201, 10.16], [3.447, 0.871, 8.812], [8.281, 1.866, 12.743], [0.525, 10.003, 10.053], [6.108, 3.062, 11.532], [9.925, 6.305, 11.86], [7.42, 2.819, 6.631], [1.883, 1.278, 8.629], [5.484, 4.109, 13.656], [0.444, 3.66, 5.821], [4.423, 2.023, 8.247], [1.805, 4.212, 6.553], [0.62, 0.262, 8.628], [8.842, 9.506, 11.649], [3.784, 10.035, 7.951], [9.432, 7.019, 6.33], [6.34, 7.835, 6.797], [6.246, 0.239, 11.785], [9.87, 4.688, 9.785], [6.596, 7.194, 9.834], [2.835, 6.502, 10.847], [8.34, 2.939, 5.223], [7.462, 1.465, 7.564], [3.896, 6.522, 14.013], [3.858, 0.492, 10.383], [4.659, 3.564, 12.312], [8.974, 5.422, 10.903], [2.73, 5.443, 13.775], [3.541, 6.37, 6.975], [8.438, 3.956, 7.307], [7.589, 10.406, 9.578], [2.795, 9.296, 5.653], [7.659, 2.865, 11.618], [5.598, 9.187, 6.233], [0.182, 0.538, 12.503], [0.24, 7.899, 5.786], [10.478, 9.709, 11.542], [7.863, 3.116, 22.759], [3.996, 3.316, 18.965], [5.138, 8.319, 19.443], [6.458, 4.171, 17.424], [7.863, 10.117, 22.76], [4.024, 1.362, 23.256], [7.114, 1.383, 16.77], [1.359, 6.611, 24.351], [7.907, 1.364, 24.716], [10.391, 6.613, 22.957], [10.39, 3.113, 22.959], [7.661, 3.092, 20.705], [2.654, 4.862, 24.727], [1.36, 3.111, 24.352], [5.917, 8.24, 15.377], [6.504, 8.344, 20.932], [9.086, 1.35, 21.093], [7.906, 4.864, 24.714], [6.614, 3.111, 24.346], [3.864, 8.349, 21.13], [9.277, 4.862, 23.244], [2.761, 3.274, 20.59], [5.136, 5.018, 18.646], [10.333, 8.345, 19.43], [0.213, 1.362, 24.772], [3.856, 4.949, 21.119], [9.094, 6.567, 19.236], [5.467, 1.361, 24.777], [6.59, 1.444, 20.284], [2.786, 8.576, 15.956], [1.36, 10.111, 24.352], [0.212, 4.863, 24.773], [2.613, 6.615, 22.77], [6.534, 4.701, 20.345], [10.381, 4.847, 19.425], [9.015, 4.848, 21.129], [7.6, 10.102, 20.561], [10.389, 10.111, 22.961], [1.065, 10.394, 19.409], [3.422, 1.366, 21.062], [5.138, 10.112, 22.964], [6.613, 6.61, 24.345], [2.654, 1.365, 24.728], [5.466, 8.36, 24.777], [4.317, 9.278, 14.985], [9.277, 1.362, 23.244], [1.366, 4.863, 20.825], [2.612, 3.116, 22.769], [7.864, 6.615, 22.759], [7.617, 6.542, 20.59], [4.244, 5.484, 16.864], [2.654, 8.364, 24.726], [4.026, 8.361, 23.254], [1.35, 8.341, 20.836], [2.47, 6.592, 20.661], [5.466, 4.861, 24.777], [7.906, 8.363, 24.714], [10.04, 1.364, 17.291], [2.625, 10.0, 20.619], [10.196, 1.377, 19.258], [0.212, 8.36, 24.774], [5.138, 3.111, 22.964], [6.351, 6.769, 18.879], [6.614, 10.11, 24.346], [9.277, 8.361, 23.244], [8.333, 5.243, 15.256], [3.78, 9.838, 18.973], [9.012, 8.38, 21.073], [5.138, 6.611, 22.962], [4.024, 4.861, 23.256], [2.612, 10.118, 22.77], [3.742, 6.746, 19.054], [5.218, 1.211, 18.118], [5.839, 1.885, 14.598], [8.475, 3.26, 16.762], [1.104, 2.818, 19.448], [4.399, 7.712, 12.029], [1.929, 2.097, 12.775], [2.24, 6.621, 16.942], [5.871, 5.774, 15.255], [1.53, 10.058, 17.086], [8.396, 10.0, 16.729], [10.069, 4.951, 13.94], [4.48, 0.483, 15.9], [8.927, 3.175, 19.127], [9.011, 6.547, 17.025], [1.093, 6.604, 19.061], [1.387, 3.164, 16.551], [10.294, 8.463, 17.401], [3.096, 4.054, 13.021], [10.458, 4.697, 17.413], [9.005, 10.082, 19.126], [1.799, 5.072, 15.086], [1.518, 6.148, 12.892], [10.41, 2.607, 14.116], [6.455, 9.735, 18.754]]}, "structure_after_r2SCAN": {"cell_angstrom": [10.5, 10.5, 30.0], "elements": "O O O O O O Si O Si Si Si O O O O O Si Si Si O O O O O O Si Si Si O O O Si O O O O Si O O O O Si O O O O Si Si O O Si Si O O Si O O O O O Si Si Si Si O O O Si O O O Si O O Hf O O Hf O Hf O O O Hf O Hf O O O O Hf O Hf Hf Hf Hf O O O O O O Hf O O O Hf O Hf O O O O Hf O O Hf Hf O O O Hf O O Hf O Hf O O O Hf Hf O O O Hf Hf O O O O Hf O O La Na La O Na Na La La Na La La O O Na O Na O O O O O O O O", "tags": "101110011011010001010010011000100001011110010000100011110011111001010101211122122221221112212111211211222111121122221212211221122111221221112221111111111111111111111111", "positions_angstrom": [[8.14, 2.459, 10.086], [5.072, 6.774, 6.52], [5.159, 6.555, 10.102], [8.459, 4.264, 11.948], [0.92, 8.436, 11.953], [7.881, 7.636, 6.183], [1.552, 8.604, 6.526], [6.65, 8.35, 10.964], [3.867, 5.574, 9.931], [4.148, 9.952, 6.358], [9.615, 1.251, 13.502], [0.749, 6.864, 9.825], [2.979, 3.093, 6.428], [4.241, 1.928, 12.504], [3.766, 5.393, 8.25], [9.77, 1.144, 8.615], [4.413, 2.364, 6.659], [7.38, 9.791, 11.051], [8.202, 1.289, 9.019], [4.198, 4.196, 10.68], [1.189, 4.68, 8.009], [5.832, 3.13, 6.351], [4.067, 9.86, 12.844], [2.469, 7.542, 7.39], [9.342, 5.638, 5.462], [1.14, 6.876, 11.419], [4.618, 0.5, 11.823], [9.357, 4.074, 5.909], [6.7, 7.83, 8.375], [0.802, 9.751, 7.389], [9.157, 0.163, 14.552], [0.252, 5.694, 8.87], [4.373, 0.968, 5.811], [9.897, 6.681, 7.87], [2.63, 5.498, 5.927], [7.74, 6.119, 10.146], [3.447, 0.871, 8.812], [8.297, 1.793, 12.655], [0.54, 9.967, 10.025], [6.136, 3.036, 11.49], [9.903, 6.323, 11.826], [7.42, 2.819, 6.631], [1.883, 1.278, 8.629], [5.476, 4.179, 13.552], [0.444, 3.66, 5.821], [4.423, 2.023, 8.247], [1.805, 4.212, 6.553], [0.62, 0.262, 8.628], [8.874, 9.511, 11.639], [3.784, 10.035, 7.951], [9.432, 7.019, 6.33], [6.34, 7.835, 6.797], [6.248, 0.219, 11.768], [9.876, 4.69, 9.782], [6.591, 7.187, 9.838], [2.792, 6.442, 10.821], [8.34, 2.939, 5.223], [7.462, 1.465, 7.564], [3.889, 6.559, 13.848], [3.876, 0.488, 10.356], [4.682, 3.581, 12.22], [8.957, 5.405, 10.898], [2.761, 5.43, 13.656], [3.541, 6.37, 6.975], [8.438, 3.956, 7.307], [7.599, 10.407, 9.579], [2.795, 9.296, 5.653], [7.684, 2.849, 11.588], [5.598, 9.187, 6.233], [0.242, 0.549, 12.451], [0.24, 7.899, 5.786], [10.509, 9.708, 11.524], [7.784, 3.205, 22.436], [3.849, 3.408, 18.625], [5.064, 8.404, 19.153], [6.362, 4.178, 17.232], [7.783, 10.206, 22.437], [3.945, 1.451, 22.933], [6.937, 1.413, 16.439], [1.279, 6.7, 24.028], [7.827, 1.453, 24.393], [10.311, 6.702, 22.634], [10.31, 3.202, 22.636], [7.594, 3.183, 20.395], [2.574, 4.951, 24.404], [1.28, 3.2, 24.029], [5.895, 8.521, 15.408], [6.419, 8.435, 20.642], [9.003, 1.44, 20.782], [7.827, 4.952, 24.392], [6.534, 3.2, 24.023], [3.774, 8.439, 20.818], [9.197, 4.951, 22.921], [2.656, 3.357, 20.274], [5.054, 5.09, 18.419], [10.238, 8.456, 19.104], [0.133, 1.45, 24.449], [3.775, 5.028, 20.78], [9.007, 6.641, 18.939], [5.387, 1.45, 24.454], [6.504, 1.544, 19.993], [2.645, 8.691, 15.724], [1.28, 10.2, 24.029], [0.133, 4.952, 24.45], [2.533, 6.704, 22.447], [6.458, 4.796, 20.084], [10.289, 4.934, 19.101], [8.946, 4.925, 20.814], [7.512, 10.2, 20.265], [10.31, 10.2, 22.638], [0.972, 10.44, 19.045], [3.324, 1.45, 20.723], [5.058, 10.2, 22.641], [6.534, 6.699, 24.022], [2.574, 1.454, 24.406], [5.386, 8.449, 24.454], [4.225, 9.438, 14.895], [9.197, 1.451, 22.921], [1.275, 4.948, 20.498], [2.532, 3.205, 22.446], [7.784, 6.704, 22.436], [7.542, 6.634, 20.286], [4.236, 5.62, 16.627], [2.575, 8.453, 24.403], [3.946, 8.45, 22.932], [1.26, 8.43, 20.523], [2.372, 6.687, 20.348], [5.387, 4.95, 24.454], [7.826, 8.452, 24.391], [9.954, 1.467, 17.003], [2.528, 10.081, 20.28], [10.116, 1.438, 18.934], [0.132, 8.449, 24.451], [5.058, 3.2, 22.641], [6.279, 6.853, 18.582], [6.534, 10.199, 24.023], [9.198, 8.45, 22.921], [8.246, 5.324, 15.05], [3.724, 9.923, 18.684], [8.931, 8.469, 20.75], [5.058, 6.7, 22.64], [3.945, 4.95, 22.933], [2.532, 10.206, 22.447], [3.66, 6.84, 18.768], [5.073, 1.328, 17.901], [5.623, 2.064, 14.556], [8.366, 3.234, 16.482], [1.034, 2.892, 19.102], [4.277, 7.797, 11.918], [1.974, 2.094, 12.937], [2.194, 6.709, 16.688], [5.874, 5.891, 15.089], [0.974, 10.161, 16.399], [8.049, 9.917, 16.466], [10.114, 4.956, 13.957], [4.22, 0.68, 15.71], [8.858, 3.253, 18.821], [8.932, 6.593, 16.762], [1.0, 6.702, 18.751], [1.434, 3.182, 16.627], [10.059, 8.513, 17.085], [3.109, 4.065, 12.862], [10.377, 4.786, 17.079], [8.895, 10.176, 18.819], [1.888, 5.0, 14.981], [1.492, 6.128, 12.852], [10.36, 2.591, 14.06], [6.368, 9.829, 18.469]]}, "run_times": ["melt and quench of 2 cells with the learned potential PET-MAD, 64 runs (168 atoms): 3,001 to 10,819 s each on 4 vCPUs (AMD EPYC, Intel Xeon).", "r²SCAN relaxation, 126 runs (168 atoms): 140 to 1,086 s each on 16 vCPUs (AMD EPYC, Intel Xeon).", "HSE06 single point, 4 runs (168 atoms): 629 to 934 s each on 16 vCPUs (AMD EPYC, Intel Xeon)."]}